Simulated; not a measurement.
{"formula": "MnPtZnGa", "space_group": "I-4m2", "property": "orbital make-up of the electronic states", "method": {"name": "r²SCAN, with Löwdin's projections of the states", "program": "our DFT code", "known_error": "In our tests on 61 crystals, our DFT code and VASP agreed within 0.05 eV on a centre and 1 point on a share nine times in ten, but another choice of orbitals often changes a share by 10 to 60% of itself, and typically moves a centre by 0.1 eV, or by 0.3 for an early metal's d and 0.7 for a metal's p."}, "notes": ["Our DFT code projects the states on free atoms' orbitals, made orthogonal by Löwdin's method, and our own script averages over energy, so counts and shares are approximate.", "A shell's centre is the mean energy of the middle 80% of its filled states, over all its element's atoms, and its marks are the means around their 10% and 90% points. Its count includes its share of the bonds, so a formally empty shell has one too.", "In our tests against measurement (in arXiv:1505.05245 and arXiv:2007.11150), r²SCAN put the d states of Zn and Cd 1.6 to 3.2 eV too high.", "Energies are from the Fermi level, and states are counted down to −12 eV, or −17 for Zn 3d, Ga 4s and Ga 4p. A shell may have gaps between its marks, so its centre is a mean and needn't be a level. Weight in a distant band can pull a mark far out, and the centre too.", "Densities of states are of both spins, and are converged to about 5%, except beside narrow peaks and in dips. Those at the Fermi level are averaged over about 0.1 eV, so beside a steep edge they take in its tail.", "The rest of the states lies in shells that aren't named, such as most elements' outer s, or in no orbital, as between the atoms. Most metals' empty p shells aren't projected on, so their neighbours' counts and shares take in part of that weight.", "These states are calculated without spin–orbit coupling, which would split Pt 5d.", "The remaining notes are on the crystal's structure and ground state.", "r²SCAN can give a metal moments that are too large, or that the real one lacks, and can choose the wrong order."], "caution": "The crystal's structure or ground state is in some doubt; see the notes after the results.", "structure": {"cell": {"a": 3.977, "c": 7.259}, "sites": [["Mn", "2a", 0, 0, 0], ["Pt", "2b", 0, 0, 0.5], ["Zn", "2c", 0, 0.5, 0.25], ["Ga", "2d", 0, 0.5, 0.75]], "relaxed_in": "r²SCAN", "starting_structure": "a calculated one from the Open Quantum Materials Database"}, "values": {"filled_shells": {"Mn 3d": {"electrons_per_atom": 5.7, "centre_eV": -3.2, "lower_mark_eV": -5.2, "upper_mark_eV": -1.2}, "Pt 5d": {"electrons_per_atom": 9.1, "centre_eV": -4.08, "lower_mark_eV": -6.2, "upper_mark_eV": -2.2}, "Zn 3d": {"electrons_per_atom": 10.0, "centre_eV": -7.9, "lower_mark_eV": -8.1, "upper_mark_eV": -7.1}, "Ga 4s": {"electrons_per_atom": 1.4, "centre_eV": -7.58, "lower_mark_eV": -10.1, "upper_mark_eV": -2.1}, "Ga 4p": {"electrons_per_atom": 2.9, "centre_eV": -4.18, "lower_mark_eV": -8.0, "upper_mark_eV": -0.8}}, "states_at_the_fermi_level_per_eV_per_atom": 0.29, "mean_states_per_eV_per_atom_in_ranges_from_the_fermi_level": {"−1.5 to 0 eV": 0.38, "−0.3 to 0 eV": 0.34, "0 to 0.3 eV": 0.31, "0 to 1.5 eV": 0.44}, "shares_at_the_fermi_level_percent": {"Mn 3d": 36, "Ga 4p": 24, "Pt 5d": 16, "Ga 4s": 5, "Zn 3d": 1, "the rest": 18}, "states_at_the_fermi_level_per_eV_per_atom_of_its_element": {"Mn 3d": 0.42, "Pt 5d": 0.19, "Zn 3d": 0.008, "Ga 4s": 0.055, "Ga 4p": 0.28}}, "ground_state": {"method": "r²SCAN", "program": "our DFT code", "energy_above_hull_meV_per_atom": 54, "magnetic_order": "antiferromagnetic"}, "notes_on_the_results": {"notes": ["Within 1.5 eV of the Fermi level the density of states, per eV and atom and averaged over about 0.1 eV, is highest (0.73) at +1.20 eV. Within 1.5 eV of the Fermi level it is lowest (0.27) at +0.05 eV.", "The remaining notes are on the crystal's structure and ground state.", "The crystal's relaxation began in space group F-43m with 4 atoms in the primitive cell, and didn't keep that symmetry.", "Against the structure on which the magnetic orders were first compared, the lowest one's relaxation strains the crystal by up to 16.9%."]}, "run_times": {"this_property": ["Our DFT code, r²SCAN single point with density of states (8 atoms, 405 k-points, 2,601-point k-mesh for the density of states, spin-polarised): 45 s on 16 vCPUs (Intel Xeon)."]}}